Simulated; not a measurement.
{"case": "Hf in place of Ga at the interface of Au(001) on β-Ga₂O₃(100)", "method": "The results below are calculated by density functional theory, and not measured. Each follows the name of its functional. The learned potential PET-MAD relaxed 47 starting structures. From its lowest, undistorted sites and displacements of the best, r²SCAN in our DFT code (PAW, 500 eV, Gaussian smearing of 0.1 eV) relaxed 10 to 0.02 eV/Å on a shifted 4×4 k-mesh, and gave the listed sites' values on 8×7. The slab has a dipole correction. Its two ends are held, at the distance that PET-MAD's relaxation or else the clean cell gave, unless r²SCAN's stress across it was over 0.3 GPa and so reset that. HSE06, also in our DFT code, ran on the whole cell at r²SCAN's structures. Its value is its difference from r²SCAN on 5×5, added to r²SCAN's. Taking that on 4×4 instead moves the energies and shifts that are given by up to 0.13 eV. Band edges are the bulk crystal's in the same functional, placed in the cell by the potential at its atoms. For the lower density, only each region's lowest site, and any undistorted rival of a distorted one, were relaxed again by r²SCAN in a wider cell, with spin where they had it and values on 3×3. The meshes leave a change of under about 0.03 eV between the densities unresolved. A site has spin only where a moment is given. Nothing has spin–orbit coupling.", "check_against_measurements": "Too few measurements were found to check this method on compounds: r²SCAN missed 5 measured shifts of the barrier, all but one by hydrogen at an unknown density, by 0.06 eV (root mean square), against 0.14 eV for guessing no change. At contacts on Si and Ge the same method failed its checks of both segregation energies and shifts. No measurement tested a segregation or partition energy at a contact on a compound, which site is lowest, the barriers themselves, or any value in HSE06 or at the lower density.", "numerical_checks": "In 24 cases at contacts, r²SCAN single points in VASP came within 0.08 eV of our DFT code's for one segregation energy each and any shift, and a finer k-mesh moved those by up to 0.04 eV. A longer search found no lower site for that energy but for a form of Se in Si that only a dense sheet can take. A slab thinner by a fifth moved four dopants' energies at one contact by up to 0.07 eV from the semiconductor's interior and 0.13 eV from the metal's.", "limits": "This is one ordered interface at 0 K, with one dopant atom in each cell. It has no steps, dislocations, vacancies, clusters or second phases, which can dominate a real sample, and nothing tests whether so much of the dopant would dissolve.", "interface": "Calculated figures here are r²SCAN's, unless another method is named. Au (fcc, space group Fm-3m, with a = 4.12 Å before straining) is laid with its (001) face on β-Ga₂O₃(100), and its [1 1 0] direction along the semiconductor's [0 1 0]. The semiconductor has r²SCAN's own lattice, and the contact is strained to fit it, by +4.2% along that direction and −0.4% across it. This orientation was picked because it fits a small cell, and needn't be the one in which a real film grows. The oxide ends in its (100)B cleavage, between layers of GaO₆ octahedra. The β-Ga₂O₃ ends in a plane of 4 O and 2 Ga. The next plane has 4 Au, and the one over it 4 Au. The two crystals' nearest atoms are 2.77 Å apart. The slab has 22 Å of the semiconductor under 14 Å of the contact. The contact's far face is held on the strained crystal's sites, and is bare. The semiconductor's far face is bare too. The learned potential PET-MAD searched over where the contact begins and how the two lie, with single atoms of Au added or removed, and r²SCAN relaxed 8 of its lowest structures. The lowest of those was taken. Short anneals with that potential then found no lower arrangement of the same atoms. The search may have missed a lower structure, and kept only abrupt ones, so any mixing or further reaction of the two crystals is left out. The structure wasn't compared with a measured one.", "definitions": "The segregation energy is that of the cell with Hf on the lowest site found at the interface, less that with it on the lowest found in one side's interior, both in place of Ga. It is negative where the dopant prefers the interface, which reaches from about 4.7 Å under the boundary to 4.4 Å over it. The boundary is the height at which β-Ga₂O₃, below, meets Au. The energies in sites count from that lowest site at the interface. Every cell is neutral and has one dopant, so in an interior too the dopants form a sheet. Its carriers can pass to the other side, 1 to 2 nm away, so that reference isn't a bulk crystal's at a set Fermi level. The shift is the doped cell's barrier for electrons less the clean cell's, from the electrostatic potential at the deep atoms of each side, so that it includes any band bending in the first 1 to 2 nm. The barrier for holes changes by as much the other way. A barrier lies between the Fermi level and a band edge of bulk β-Ga₂O₃, and is negative where the Fermi level is in that band. It wasn't tried in place of O or Au or as an interstitial, where it may lie lower.", "warnings": ["Some of these results are doubtful; see the notes after them."], "dopant_density_in_1e14_per_cm2": 2.83, "segregation_energy_eV": {"from the interior of β-Ga₂O₃": {"r2SCAN": -1.26, "HSE06": -1.35}}, "electron_barrier_shift_eV": {"r2SCAN": -0.16, "HSE06": -0.34}, "lowest_site_at_the_interface": {"relaxed_in": "r2SCAN", "place": "the first atomic layer of β-Ga₂O₃", "sort": "in place of Ga", "height_over_the_boundary_A": -1.0, "neighbours": "5 O at 2.08 to 2.33 Å, 4 Au at 3.00 to 3.44 Å and 2 Ga at 3.10 to 3.11 Å", "replaces_atom": 67, "moved_off_that_site_A": 0.6}, "barriers_eV": {"r2SCAN": {"clean": {"for electrons": 0.17, "for holes": 2.86}, "doped": {"for electrons": 0.01, "for holes": 3.02}}, "HSE06": {"clean": {"for electrons": 0.49, "for holes": 3.69}, "doped": {"for electrons": 0.15, "for holes": 4.03}}}, "at_a_lower_density_in_r2SCAN": {"dopant_density_in_1e14_per_cm2": 0.71, "segregation_energy_eV": {"from the interior of β-Ga₂O₃": -0.8}, "electron_barrier_shift_eV": -0.1, "neighbours_at_the_interface": "5 O at 2.09 to 2.21 Å, 2 Ga at 3.15 to 3.16 Å and 4 Au at 3.16 to 3.33 Å"}, "sites": [{"relaxed_in": "r2SCAN", "place": "the interior of β-Ga₂O₃", "sort": "in place of Ga", "height_over_the_boundary_A": -11.2, "neighbours": "6 O at 2.01 to 2.15 Å", "replaces_atom": 42, "counts_as_the_interface": false, "energy_eV": {"r2SCAN": 1.26, "HSE06": 1.35}, "raises_the_upper_ends_levels_against_the_lowers_by_eV": {"r2SCAN": 0.57}}, {"relaxed_in": "r2SCAN", "place": "the sixth atomic layer of β-Ga₂O₃", "sort": "in place of Ga", "height_over_the_boundary_A": -7.4, "neighbours": "6 O at 2.01 to 2.14 Å", "replaces_atom": 47, "counts_as_the_interface": false, "energy_eV": {"r2SCAN": 1.18}, "raises_the_upper_ends_levels_against_the_lowers_by_eV": {"r2SCAN": 0.43}}, {"relaxed_in": "r2SCAN", "place": "the fourth atomic layer of β-Ga₂O₃", "sort": "in place of Ga", "height_over_the_boundary_A": -4.0, "neighbours": "5 O at 1.92 to 2.39 Å", "replaces_atom": 61, "moved_off_that_site_A": 0.6, "counts_as_the_interface": true, "energy_eV": {"r2SCAN": 1.58, "HSE06": 1.88}, "electron_barrier_shift_eV": {"r2SCAN": -0.24, "HSE06": -0.48}}, {"relaxed_in": "r2SCAN", "place": "the first atomic layer of β-Ga₂O₃", "sort": "in place of Ga", "height_over_the_boundary_A": -1.0, "neighbours": "5 O at 2.08 to 2.33 Å, 4 Au at 3.00 to 3.44 Å and 2 Ga at 3.10 to 3.11 Å", "replaces_atom": 67, "moved_off_that_site_A": 0.6, "counts_as_the_interface": true, "energy_eV": {"r2SCAN": 0.0, "HSE06": 0.0}, "electron_barrier_shift_eV": {"r2SCAN": -0.16, "HSE06": -0.34}}], "change_in_an_electrons_potential_energy": {"about": "In r²SCAN, with the dopant on that lowest site: the median over the other atoms in slices of 4 Å, against the deep atoms of β-Ga₂O₃.", "height_over_the_boundary_A": [-22, -18, -14, -10, -6, -2, 2, 6, 10, 14], "eV": [0.03, 0.01, -0.01, -0.02, -0.04, -0.27, 0.04, 0.16, 0.16, 0.16]}, "structures": {"about": "Cartesian positions in Å, both relaxed in r²SCAN. The doped one has the lowest site at the interface, and began from PET-MAD's relaxed structure. Atoms count from 1.", "cell": [[-6.0771, 0.0, 0.0], [-3.0385, -5.8078, 0.0], [0.0, 0.0, 51.5767]], "boundary_z": 29.75, "held_atoms": [1, 2, 3, 4, 5, 15, 21, 22, 23, 24, 25, 35, 99, 100, 103, 104, 107, 108, 111, 112], "clean": ["Ga -4.551 -5.758 7.304", "Ga -3.031 -2.862 6.695", "O -4.551 -1.605 6.446", "O -4.551 -4.112 6.426", "O -3.031 -5.745 8.366", "Ga -1.512 -2.852 9.606", "Ga -6.070 -1.423 13.321", "Ga -6.070 -0.034 10.320", "Ga -7.589 -4.256 12.531", "O -4.551 -1.232 10.441", "O -3.031 -3.035 12.441", "O -7.589 -4.463 10.524", "O -3.031 -5.638 12.351", "O -4.551 -1.383 14.358", "O -3.031 -2.885 8.588", "Ga -6.070 -4.334 15.493", "Ga -4.551 -1.515 16.293", "O -3.031 -2.723 16.366", "O -3.031 -0.115 16.470", "O -7.589 -4.374 14.460", "Ga -7.589 -5.758 7.304", "Ga -6.070 -2.861 6.695", "O -1.512 -1.605 6.446", "O -7.589 -4.112 6.426", "O -6.070 -5.745 8.366", "Ga -4.550 -2.852 9.606", "Ga -3.031 -1.423 13.321", "Ga -3.031 -0.034 10.319", "Ga -4.551 -4.256 12.531", "O -1.512 -1.232 10.441", "O -6.070 -3.035 12.441", "O -4.551 -4.463 10.524", "O -6.070 -5.638 12.351", "O -1.512 -1.383 14.358", "O -6.070 -2.885 8.588", "Ga -3.031 -4.334 15.493", "Ga -1.512 -1.515 16.293", "O -6.070 -2.723 16.366", "O -6.070 -0.115 16.470", "O -4.551 -4.374 14.460", "Ga -4.551 -2.887 19.275", "Ga -6.070 -5.708 18.473", "O -7.589 -4.498 18.401", "O -4.551 -1.300 18.295", "O -3.032 -2.847 20.308", "Ga -4.551 -5.799 21.443", "Ga -3.032 -2.970 22.239", "O -7.589 -4.187 22.322", "O -1.512 -1.582 22.418", "O -3.032 -0.032 20.407", "Ga -1.512 -2.887 19.275", "Ga -3.032 -5.708 18.473", "O -4.551 -4.498 18.401", "O -1.512 -1.300 18.296", "O -6.070 -2.847 20.308", "Ga -7.589 -5.799 21.443", "Ga -6.070 -2.970 22.239", "O -4.551 -4.187 22.322", "O -4.551 -1.582 22.418", "O -6.070 -0.032 20.407", "Ga -3.031 -4.364 25.184", "Ga -1.512 -1.374 24.440", "O -3.032 -0.173 24.335", "O -3.032 -2.760 24.247", "O -7.589 -4.332 26.208", "Ga -6.070 -1.461 27.446", "Ga -7.590 -4.358 28.115", "O -6.070 -5.621 28.319", "O -6.070 -3.098 28.342", "O -1.513 -1.475 26.392", "Au -7.518 -4.353 33.089", "Au -9.039 -5.806 35.085", "Au -1.443 -1.451 37.083", "Au -4.479 -1.449 33.080", "Au -6.000 -2.901 35.086", "Au -7.520 -4.355 37.087", "Au -9.034 -5.802 31.125", "Au -5.995 -2.901 31.126", "Ga -6.070 -4.364 25.184", "Ga -4.551 -1.374 24.440", "O -6.070 -0.173 24.335", "O -6.070 -2.760 24.247", "O -4.551 -4.332 26.208", "Ga -3.032 -1.461 27.446", "Ga -4.551 -4.358 28.115", "O -3.032 -5.621 28.319", "O -3.032 -3.098 28.342", "O -4.551 -1.475 26.392", "Au -4.480 -4.353 33.089", "Au -6.000 -5.806 35.085", "Au -4.481 -1.451 37.083", "Au -1.441 -1.449 33.080", "Au -2.962 -2.901 35.086", "Au -4.481 -4.355 37.087", "Au -5.995 -5.802 31.125", "Au -2.957 -2.901 31.126", "Au -2.962 -0.001 39.084", "Au -4.481 -1.453 41.087", "Au -6.002 -2.907 43.080", "Au -7.528 -4.367 45.077", "Au -6.000 -0.001 39.084", "Au -1.443 -1.453 41.087", "Au -2.963 -2.907 43.080", "Au -4.490 -4.367 45.077", "Au -6.000 -2.902 39.085", "Au -7.520 -4.357 41.084", "Au -6.002 -0.003 43.080", "Au -1.451 -1.464 45.077", "Au -2.962 -2.902 39.085", "Au -4.481 -4.357 41.084", "Au -2.963 -0.003 43.080", "Au -4.490 -1.464 45.077"], "doped": ["Ga -4.551 -5.758 7.264", "Ga -3.031 -2.862 6.655", "O -4.551 -1.605 6.406", "O -4.551 -4.112 6.386", "O -3.031 -5.745 8.327", "Ga -1.512 -2.852 9.568", "Ga -6.101 -1.424 13.286", "Ga -6.079 -0.034 10.281", "Ga -7.614 -4.257 12.494", "O -4.559 -1.232 10.403", "O -3.058 -3.035 12.406", "O -7.603 -4.463 10.487", "O -3.052 -5.638 12.314", "O -4.582 -1.384 14.323", "O -3.031 -2.885 8.549", "Ga -6.105 -4.336 15.456", "Ga -4.592 -1.517 16.258", "O -3.072 -2.725 16.330", "O -3.077 -0.116 16.435", "O -7.624 -4.375 14.424", "Ga -7.589 -5.758 7.265", "Ga -6.070 -2.861 6.655", "O -1.512 -1.605 6.406", "O -7.589 -4.112 6.386", "O -6.070 -5.745 8.327", "Ga -4.551 -2.852 9.568", "Ga -3.063 -1.424 13.286", "Ga -3.041 -0.034 10.282", "Ga -4.575 -4.257 12.494", "O -1.520 -1.232 10.403", "O -6.096 -3.035 12.406", "O -4.564 -4.463 10.487", "O -6.090 -5.638 12.314", "O -1.544 -1.384 14.323", "O -6.070 -2.885 8.549", "Ga -3.066 -4.336 15.456", "Ga -1.554 -1.517 16.258", "O -6.110 -2.725 16.330", "O -6.116 -0.116 16.435", "O -4.585 -4.375 14.424", "Ga -4.614 -2.887 19.246", "Ga -6.128 -5.708 18.434", "O -7.648 -4.498 18.366", "O -4.604 -1.302 18.260", "O -3.095 -2.847 20.279", "Ga -4.618 -5.800 21.396", "Ga -3.105 -2.987 22.213", "O -7.662 -4.193 22.279", "O -1.591 -1.576 22.382", "O -3.100 -0.036 20.367", "Ga -1.576 -2.888 19.244", "Ga -3.088 -5.708 18.434", "O -4.609 -4.498 18.369", "O -1.565 -1.301 18.260", "O -6.135 -2.847 20.279", "Ga -7.657 -5.805 21.402", "Ga -6.145 -2.986 22.212", "O -4.624 -4.192 22.277", "O -4.630 -1.586 22.384", "O -6.135 -0.036 20.367", "Ga -3.079 -4.352 25.208", "Ga -1.603 -1.345 24.372", "O -3.136 -0.153 24.313", "O -3.105 -2.765 24.216", "O -7.685 -4.331 26.317", "Ga -6.172 -1.460 27.340", "Hf -7.701 -4.357 28.651", "O -6.116 -5.660 28.261", "O -6.116 -3.049 28.291", "O -1.613 -1.480 26.315", "Au -7.341 -4.332 33.168", "Au -8.904 -5.791 35.092", "Au -1.336 -1.436 37.091", "Au -4.299 -1.472 33.078", "Au -5.857 -2.875 35.097", "Au -7.415 -4.343 37.090", "Au -8.747 -5.750 31.090", "Au -5.839 -2.892 31.139", "Ga -6.219 -4.352 25.200", "Ga -4.642 -1.371 24.377", "O -6.149 -0.151 24.316", "O -6.169 -2.763 24.214", "O -4.652 -4.325 26.154", "Ga -3.131 -1.456 27.340", "Ga -4.660 -4.354 28.020", "O -3.199 -5.655 28.240", "O -3.201 -3.055 28.267", "O -4.651 -1.476 26.319", "Au -4.302 -4.335 33.072", "Au -5.858 -5.802 35.099", "Au -4.380 -1.443 37.092", "Au -1.257 -1.386 33.072", "Au -2.826 -2.887 35.097", "Au -4.381 -4.345 37.098", "Au -5.844 -5.777 31.131", "Au -2.678 -2.900 31.092", "Au -2.899 0.001 39.092", "Au -4.453 -1.449 41.088", "Au -6.002 -2.907 43.080", "Au -7.528 -4.367 45.077", "Au -5.931 0.010 39.089", "Au -1.408 -1.451 41.086", "Au -2.963 -2.907 43.080", "Au -4.490 -4.367 45.077", "Au -5.934 -2.900 39.092", "Au -7.489 -4.352 41.088", "Au -6.002 -0.003 43.080", "Au -1.451 -1.464 45.077", "Au -2.893 -2.892 39.089", "Au -4.448 -4.355 41.083", "Au -2.963 -0.003 43.080", "Au -4.490 -1.464 45.077"]}, "notes_on_the_results": {"warnings": ["In r²SCAN the Fermi level of the doped cell lies at or past a band edge of β-Ga₂O₃. Carriers then limit the shift, which depends on the method's gap and the slab's thickness.", "In r²SCAN the segregation energy from β-Ga₂O₃ changes by +0.46 eV at the lower density, so the main value isn't a lone dopant's."]}, "run_times": ["r²SCAN relaxation in our DFT code, 24 runs (112 atoms): 138 to 915 s each on 16 vCPUs (AMD EPYC).", "search of the dopant's sites with the learned potential PET-MAD (112 atoms): 276 s on 16 vCPUs (AMD EPYC).", "r²SCAN single point in our DFT code, 16 runs (112 atoms): 122 to 503 s each on 16 vCPUs (AMD EPYC, Intel Xeon).", "HSE06 single point in our DFT code, 4 runs (112 atoms): 450 to 683 s each on 60 vCPUs (Intel Xeon).", "HSE06 single point in our DFT code, 4 runs (112 atoms): 272 to 340 s each on 32 vCPUs (AMD EPYC).", "r²SCAN relaxation in our DFT code, 3 runs (448 atoms): 369 to 1,628 s each on 32 vCPUs (AMD EPYC).", "r²SCAN single point in our DFT code, 3 runs (448 atoms): 421 to 1,258 s each on 32 vCPUs (AMD EPYC).", "r²SCAN band edges of a bulk crystal in our DFT code, 2 runs (10 atoms): 10 to 37 s each on 16 vCPUs (AMD EPYC).", "HSE06 band edges of a bulk crystal in our DFT code (10 atoms): 34 s on 16 vCPUs (AMD EPYC)."]}